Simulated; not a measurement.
{"formula": "Ho2CuGe6", "space_group": "Amm2", "property": "orbital make-up of the electronic states", "method": {"name": "r²SCAN, with Löwdin's projections of the states", "program": "our DFT code", "known_error": "In our tests on 61 crystals, our DFT code and VASP agreed within 0.05 eV on a centre and 1 point on a share nine times in ten, but another choice of orbitals often changes a share by 10 to 60% of itself, and typically moves a centre by 0.1 eV, or by 0.3 for an early metal's d and 0.7 for a metal's p."}, "notes": ["Our DFT code projects the states on free atoms' orbitals, made orthogonal by Löwdin's method, and our own script averages over energy, so counts and shares are approximate.", "A shell's centre is the mean energy of the middle 80% of its filled states, over all its element's atoms, and its marks are the means around their 10% and 90% points. Its count includes its share of the bonds, so a formally empty shell has one too.", "Energies are from the Fermi level, and states are counted down to −12 eV, or −17 for Ho 5d, Ge 4s and Ge 4p. A shell may have gaps between its marks, so its centre is a mean and needn't be a level. Weight in a distant band can pull a mark far out, and the centre too.", "Densities of states are of both spins, and are converged to about 5%, except beside narrow peaks and in dips. Those at the Fermi level are averaged over about 0.1 eV, so beside a steep edge they take in its tail.", "The rest of the states lies in shells that aren't named, such as most elements' outer s, or in no orbital, as between the atoms. Most metals' empty p shells aren't projected on, so their neighbours' counts and shares take in part of that weight.", "The d shell of Ho is wide enough to take in part of the neighbours' states, so its weight in the filled states and at the Fermi level can be too high.", "The remaining notes are on the crystal's structure and ground state.", "Ho is calculated as trivalent, with its 4f electrons held in the core, so their moment and levels are left out. Its PAW file is pslibrary's, regenerated with an added f projector that was set by agreement with VASP."], "structure": {"cell": {"a": 4.061, "b": 3.996, "c": 21.221}, "sites": [["Ho", "2a", 0, 0, 0], ["Ho", "2a", 0, 0, 0.3343], ["Cu", "2b", 0.5, 0, 0.5553], ["Ge", "2a", 0, 0, 0.6152], ["Ge", "2a", 0, 0, 0.731], ["Ge", "2b", 0.5, 0, 0.1157], ["Ge", "2b", 0.5, 0, 0.232], ["Ge", "2b", 0.5, 0, 0.4469], ["Ge", "2b", 0.5, 0, 0.8753]], "relaxed_in": "r²SCAN", "starting_structure": "a calculated one from the Materials Project"}, "values": {"filled_shells": {"Ho 5d": {"electrons_per_atom": 2.3, "centre_eV": -3.04, "lower_mark_eV": -8.8, "upper_mark_eV": -0.6}, "Cu 3d": {"electrons_per_atom": 9.7, "centre_eV": -4.49, "lower_mark_eV": -5.5, "upper_mark_eV": -3.1}, "Ge 4s": {"electrons_per_atom": 1.4, "centre_eV": -8.89, "lower_mark_eV": -11.8, "upper_mark_eV": -3.8}, "Ge 4p": {"electrons_per_atom": 2.7, "centre_eV": -3.62, "lower_mark_eV": -8.7, "upper_mark_eV": -1.1}}, "states_at_the_fermi_level_per_eV_per_atom": 0.21, "mean_states_per_eV_per_atom_in_ranges_from_the_fermi_level": {"−1.5 to 0 eV": 0.32, "−0.3 to 0 eV": 0.23, "0 to 0.3 eV": 0.2, "0 to 1.5 eV": 0.33}, "shares_at_the_fermi_level_percent": {"Ge 4p": 54, "Ho 5d": 30, "Ge 4s": 8, "Cu 3d": 4, "the rest": 4}, "states_at_the_fermi_level_per_eV_per_atom_of_its_element": {"Ho 5d": 0.29, "Cu 3d": 0.067, "Ge 4s": 0.025, "Ge 4p": 0.17}}, "ground_state": {"method": "r²SCAN", "program": "our DFT code", "energy_above_hull_meV_per_atom": 64, "magnetic_order_without_4f_moments": "none"}, "notes_on_the_results": {"notes": ["Within 1.5 eV of the Fermi level the density of states, per eV and atom and averaged over about 0.1 eV, is highest (0.51) at the lower end of that range. Within 1.5 eV of the Fermi level it is lowest (0.19) at +0.10 eV."]}, "run_times": {"this_property": ["Our DFT code, r²SCAN single point with density of states (9 atoms, 9×9×9 k-mesh, 4,624-point k-mesh for the density of states): 91 s on 16 vCPUs (AMD EPYC)."]}}